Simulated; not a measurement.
{"material": "amorphous B₃₉Si₃₇Ge₂₄ oxide", "family": "silicate glasses and oxynitrides", "design": {"base": "Si", "second": "B", "second_percent": 39, "third": "Ge", "third_percent": 24, "fourth": null, "fourth_percent": 0, "nitrogen": 0}, "nominal_atomic_percent": {"B": 13.9, "Ge": 8.56, "O": 64.35, "Si": 13.19}, "method": "One cell of this glass, which learned potentials quenched from the melt and DFT then relaxed. One cell's values scatter about the glass's. Springs kept the hot anions from pairing. So fast a quench leaves more disorder than a real glass has, and the composition may really crystallise or unmix. VASP then calculated the cells in r²SCAN+rVV10 at one k-point, without spin. A cell counts as relaxed if no force is over 0.15 eV/Å. A learned potential proposes how the ions follow a strain or a field, and directions in which it slides are pinned. That can leave one cell's modulus a fifth too high. The moduli are Voigt's averages, an upper bound. Neighbours are counted within 1.32 times the cation's usual distance to its three nearest anions, and their means are over the cations. The mean bond length averages each kind of bond's median. The formation energy is from the elements' crystals and molecules, whose runs had their own cutoff and k-meshes, with no correction. The electrons' responses are plain r²SCAN's. The spectrum is of independent electrons on a finer mesh, with the empty bands raised by HSE06's shift. Tauc's line is fitted where α is 30,000 to 200,000 per cm, and no gap is given where it ends well below the cells' lowest transitions. The index is at 633 nm, from ε∞ in a finite field, with that spectrum's dispersion.", "check_against_measurements": {"summary": "Against measurements on dense films and bulk glasses of oxides and oxynitrides, this method's mean error, and its root-mean-square error in a change, were: density 1% low and 5% (45 cases); Young's modulus 18% low and 21% (29 cases); index 1% high and 3% (34 cases); dielectric constant κ 3% low and 37% (76 cases); Tauc gap 13% low and 23% (31 cases, and 1 with no value). Over amorphous materials of all sorts, they were 1% high and 2% for 50 bond lengths, and 1% high and 13% for 53 coordination numbers. No formation energy or thermal conductivity was compared.", "properties": {"density": {"bar": "met", "least_change_taken_as_resolved": "12%"}, "Young's modulus": {"bar": "missed, with an error in a change of 21% (23% among films), against a bar of 11% and 64% for predicting no change", "least_change_taken_as_resolved": "26%"}, "refractive index": {"bar": "missed, with an error in a change of 4.1% among films, against a bar of 3.5% and 19% for predicting no change", "least_change_taken_as_resolved": "7%"}, "dielectric constant κ": {"bar": "missed, with an error in a change of 37% (45% among films), against a bar of 15% and 90% for predicting no change", "least_change_taken_as_resolved": "57%"}, "Tauc gap": {"bar": "missed, with an error in a change of 23%, against a bar of 9% and 39% for predicting no change", "least_change_taken_as_resolved": "26%"}, "mean bond length": {"bar": "missed, with an error in a change of 2.7% among films, against a bar of 2% and 22% for predicting no change", "least_change_taken_as_resolved": "4%"}, "mean coordination number": {"bar": "missed, with an error in a change of 13% (15% among films), against a bar of 10% and 69% for predicting no change", "least_change_taken_as_resolved": "17%"}}}, "atoms_in_the_cell": {"B": 14, "Ge": 9, "O": 65, "Si": 13}, "density_g_per_cm3": 2.644, "youngs_modulus_gpa": 55.468, "mean_coordination": 3.583, "mean_bond_length_angstrom": 1.576, "formation_energy_ev_per_atom": -2.474, "bulk_modulus_gpa": 38.865, "shear_modulus_gpa": 21.974, "failures": [], "structure_from_the_learned_potential": {"cubic_cell_side_angstrom": 11.159, "positions_angstrom": {"B": [[10.758, 3.754, 3.044], [0.319, 6.044, 2.307], [9.401, 0.372, 4.493], [10.431, 3.404, 8.171], [2.976, 8.276, 3.932], [4.977, 1.487, 4.93], [7.324, 6.614, 8.877], [4.582, 10.861, 6.586], [7.342, 0.428, 8.862], [4.156, 3.247, 8.468], [2.335, 7.666, 9.092], [3.057, 9.913, 1.951], [8.088, 9.883, 7.191], [6.018, 2.323, 9.865]], "Ge": [[10.754, 6.544, 5.053], [5.559, 9.28, 0.527], [6.36, 3.495, 1.244], [2.621, 2.513, 4.12], [8.506, 10.531, 0.17], [3.924, 4.565, 6.081], [1.599, 1.82, 8.546], [10.146, 2.011, 0.991], [8.876, 7.531, 11.04]], "O": [[6.89, 5.718, 8.177], [10.323, 2.545, 2.636], [2.472, 8.189, 5.218], [10.29, 1.133, 5.237], [9.575, 9.123, 11.077], [9.429, 10.088, 7.126], [1.097, 6.513, 1.284], [3.216, 8.609, 9.54], [7.076, 9.992, 1.003], [4.865, 4.999, 4.669], [9.214, 0.568, 1.184], [9.805, 4.401, 8.859], [5.338, 9.898, 10.064], [2.935, 4.78, 0.466], [8.367, 0.911, 3.83], [10.949, 4.78, 2.167], [6.768, 5.108, 0.7], [8.354, 3.294, 4.986], [1.035, 6.067, 5.903], [0.049, 6.841, 3.378], [4.086, 10.612, 7.845], [6.621, 2.364, 11.096], [6.28, 1.809, 4.924], [10.295, 3.306, 6.833], [5.579, 7.523, 0.608], [2.034, 0.614, 9.756], [5.271, 8.292, 7.886], [3.078, 2.031, 0.551], [7.302, 2.957, 2.595], [10.328, 8.019, 5.805], [5.204, 9.891, 5.834], [2.792, 3.095, 8.517], [3.888, 7.327, 3.528], [0.626, 4.541, 10.639], [2.258, 10.703, 1.139], [7.533, 8.797, 6.581], [2.601, 3.579, 5.496], [4.396, 9.804, 1.691], [0.596, 10.254, 5.831], [4.897, 3.044, 9.608], [4.398, 0.933, 6.05], [4.749, 3.602, 1.831], [0.026, 2.51, 8.899], [9.809, 6.108, 10.817], [6.485, 1.481, 8.896], [6.221, 6.359, 2.97], [8.064, 7.272, 1.388], [0.534, 1.465, 0.494], [5.778, 7.364, 5.375], [9.509, 10.167, 4.494], [1.855, 7.778, 7.811], [7.781, 7.596, 9.627], [9.482, 3.355, 0.087], [1.401, 1.249, 6.934], [9.42, 5.554, 5.546], [4.205, 1.82, 3.859], [2.263, 3.396, 2.648], [1.539, 1.177, 4.329], [7.23, 10.787, 7.761], [2.552, 9.278, 3.074], [10.936, 3.917, 4.39], [8.284, 0.158, 9.802], [3.46, 6.116, 6.72], [4.775, 3.724, 7.347], [1.959, 6.676, 9.946]], "Si": [[3.24, 3.442, 1.33], [1.665, 5.66, 0.0], [1.992, 0.87, 0.221], [6.605, 6.552, 1.431], [2.199, 7.074, 6.391], [10.188, 4.58, 10.429], [0.679, 0.701, 5.616], [10.28, 9.589, 5.81], [7.547, 2.279, 4.04], [5.936, 8.553, 6.419], [5.156, 6.516, 4.161], [9.713, 3.956, 5.485], [4.455, 9.355, 8.811]]}}, "structure_relaxed_by_dft": {"cubic_cell_side_angstrom": 11.154, "positions_angstrom": {"B": [[10.765, 3.752, 3.045], [0.322, 6.046, 2.306], [9.402, 0.36, 4.481], [10.424, 3.396, 8.172], [2.973, 8.264, 3.929], [4.977, 1.485, 4.916], [7.29, 6.614, 8.874], [4.577, 10.859, 6.582], [7.327, 0.428, 8.859], [4.147, 3.252, 8.475], [2.331, 7.669, 9.091], [3.05, 9.918, 1.957], [8.086, 9.87, 7.188], [6.003, 2.319, 9.869]], "Ge": [[10.758, 6.535, 5.048], [5.555, 9.293, 0.539], [6.373, 3.507, 1.24], [2.618, 2.513, 4.111], [8.503, 10.538, 0.16], [3.915, 4.559, 6.086], [1.595, 1.813, 8.546], [10.151, 2.016, 0.992], [8.86, 7.529, 11.034]], "O": [[6.883, 5.729, 8.144], [10.336, 2.538, 2.64], [2.478, 8.174, 5.219], [10.294, 1.123, 5.229], [9.558, 9.124, 11.048], [9.43, 10.079, 7.119], [1.109, 6.508, 1.284], [3.21, 8.616, 9.544], [7.073, 10.01, 1.009], [4.848, 4.984, 4.665], [9.229, 0.564, 1.181], [9.792, 4.392, 8.862], [5.347, 9.895, 10.061], [2.941, 4.771, 0.448], [8.368, 0.905, 3.817], [10.944, 4.781, 2.166], [6.773, 5.123, 0.69], [8.363, 3.283, 4.978], [1.044, 6.052, 5.896], [0.05, 6.848, 3.377], [4.083, 10.615, 7.846], [6.627, 2.37, 11.092], [6.279, 1.816, 4.907], [10.298, 3.306, 6.832], [5.576, 7.535, 0.628], [2.043, 0.607, 9.751], [5.256, 8.288, 7.886], [3.097, 2.022, 0.562], [7.32, 2.968, 2.586], [10.345, 8.005, 5.819], [5.2, 9.884, 5.833], [2.78, 3.096, 8.507], [3.874, 7.304, 3.517], [0.619, 4.539, 10.64], [2.25, 10.702, 1.142], [7.525, 8.777, 6.586], [2.594, 3.574, 5.494], [4.397, 9.831, 1.7], [0.606, 10.241, 5.822], [4.883, 3.05, 9.619], [4.394, 0.932, 6.037], [4.762, 3.615, 1.832], [0.023, 2.499, 8.902], [9.805, 6.115, 10.811], [6.446, 1.463, 8.901], [6.225, 6.345, 2.976], [8.068, 7.28, 1.404], [0.552, 1.504, 0.481], [5.75, 7.352, 5.374], [9.509, 10.146, 4.49], [1.854, 7.783, 7.806], [7.723, 7.587, 9.652], [9.464, 3.365, 0.103], [1.407, 1.247, 6.929], [9.418, 5.549, 5.541], [4.199, 1.815, 3.844], [2.268, 3.407, 2.643], [1.544, 1.169, 4.318], [7.23, 10.777, 7.757], [2.551, 9.273, 3.078], [10.948, 3.919, 4.393], [8.288, 0.181, 9.792], [3.456, 6.106, 6.74], [4.773, 3.722, 7.35], [1.956, 6.671, 9.935]], "Si": [[3.252, 3.444, 1.325], [1.669, 5.657, 11.149], [2.0, 0.871, 0.222], [6.609, 6.559, 1.439], [2.197, 7.068, 6.395], [10.176, 4.581, 10.432], [0.688, 0.694, 5.609], [10.286, 9.575, 5.808], [7.552, 2.275, 4.028], [5.926, 8.54, 6.417], [5.145, 6.501, 4.155], [9.717, 3.95, 5.484], [4.45, 9.359, 8.815]]}}, "run_times": ["melt and quench on the learned potential PET-MAD-S 1.6 (with VASP's single points, to correct its pressure), 6 runs (98 to 101 atoms): 5,692 to 11,571 s each on 4 vCPUs (AMD EPYC).", "r²SCAN+rVV10 relaxation in VASP, 6 runs (98 to 101 atoms): 492 to 1,719 s each on 16 vCPUs (AMD EPYC, Intel Xeon).", "r²SCAN response to a field in VASP, 4 runs (98 to 101 atoms): 1,058 to 2,258 s each on 16 vCPUs (AMD EPYC, Intel Xeon).", "r²SCAN response to a field in VASP (again, by damped steps, as the Born charges had missed their sum rule), 3 runs (98 to 101 atoms): 1,181 to 1,934 s each on 16 vCPUs (AMD EPYC, Intel Xeon).", "r²SCAN+rVV10 force constants in VASP, 4 runs (98 to 101 atoms): 1,008 to 1,991 s each on 16 vCPUs (AMD EPYC, Intel Xeon).", "r²SCAN+rVV10 elastic constants in VASP, 6 runs (98 to 101 atoms): 1,295 to 2,770 s each on 16 vCPUs (AMD EPYC).", "HSE06 levels in VASP, 4 runs (98 to 101 atoms): 172 to 244 s each on 16 vCPUs (AMD EPYC, Intel Xeon).", "r²SCAN optical spectrum in VASP, 4 runs (98 to 101 atoms): 447 to 547 s each on 16 vCPUs (AMD EPYC, Intel Xeon)."]}